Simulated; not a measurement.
{"formula": "Sc2ZrN2", "space_group": "R-3m", "property": "magnetic moments under pressure", "method": {"name": "r²SCAN, from cells of slightly less and more volume with the shape and atoms relaxed, at 0 K", "program": "dft", "known_error": "In our tests of r²SCAN on three strongly magnetic metals, the net moment's fall with pressure was within 12% of the measured one in two of them, but three times too small in YFe₂, and in 29 crystals whose d ln m/d ln V was 1 or more, another meta-GGA found no magnetic order in half, and typically differed by a factor of two in the rest."}, "caution": "The crystal's structure or ground state is in some doubt; see the notes after the results.", "values": {"log_moment_slope_with_log_volume": 0.18, "hydrostatic_bulk_modulus_GPa": 137}, "structure": {"cell": {"a": 3.234, "c": 23.942}, "sites": [["Sc", "6c", 0, 0, 0.2282], ["Zr", "3a", 0, 0, 0], ["N", "6c", 0, 0, 0.3898]], "relaxed_in": "r²SCAN", "starting_structure": "a calculated one from the Alexandria database"}, "ground_state": {"method": "r²SCAN", "program": "dft", "energy_above_hull_meV_per_atom": 65, "magnetic_order": "antiferromagnetic"}, "notes_on_the_results": {"notes": ["With 2% less and more volume (steps of 0.02 in ln V), and the shape and atoms relaxed, in the same magnetic order, the pressure changes by +2.87 and −2.60 GPa, which is a bulk modulus of 137 GPa. Each 1% of volume changes a by 0.29% and c by 0.43%.", "The integral of the spin density's size, which is 0.21 μB per atom, changes by −0.25% when squeezed and by +0.48% when stretched, so d ln m/d ln V is 0.18.", "The remaining notes are on the crystal's structure and ground state.", "Only some starts reach its moments, and DFT often gives such a metal moments that the real one lacks, so this one's may not be real."]}, "run_times": {"this_property": ["r²SCAN relaxation in a fixed cell, 5 runs (5 atoms, 1,350 k-points, spin-polarised): from 15 s (1 step) to 25 s (4 steps) on 16 vCPUs (AMD EPYC), summing to 1.7 min."]}}